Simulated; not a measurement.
{"formula": "IrBr2Cl2", "space_group": "P2/m", "property": "magnetic ground state among collinear orders", "method": {"name": "r²SCAN+rVV10", "program": "The DFT code, and the DFT code for spin–orbit coupling, in r²SCAN's locally collinear form", "known_error": "On oxides and halides that come out as metals without a U in our tests, it told rightly whether a magnet has a net moment or is an antiferromagnet in 25 of 44, and gave moments to 32 of 38 that have no magnetic order. Its competing phases and elements may have used any of our builds. Put on one zero, their energies agreed within 0.13 meV per atom in nine of ten, but about one magnetic run in fifty ended in another state."}, "notes": ["The moments are spins alone, and a site's is that within a sphere whose radius is about 0.4 of its atom's shortest bond.", "A label such as Br1 counts that element's sites, in the structure's order.", "The values with spin–orbit coupling rest on a further run, with no atom moved and the spins started along c. All the others leave it out.", "Without a U, r²SCAN+rVV10 can turn an insulating oxide or halide with moments into a metal.", "r²SCAN+rVV10 can give a metal moments that are too large, or that the real one lacks, and can choose the wrong order."], "caution": "Some of these results are doubtful; see the notes after them.", "values": {"magnetic_order": "antiferromagnetic", "kind_of_order_is_decided_in_this_method": true, "net_moment_μB_per_formula_unit": 0.0, "site_moments_μB": {"Ir": [0.29, -0.29], "Br1": [0.14, -0.14], "Br2": [0.04, -0.04, 0.0], "Cl1": [0.09, -0.09]}, "with_spin_orbit": {"sizes_of_spin_moments_μB": {"Ir": 0.08}}, "without_it_on_the_same_k_points": {"sizes_of_spin_moments_μB": {"Ir": 0.3}}, "list_of_orders": [{"order": "the ground state's order (spins opposed in half of the Ir–Ir pairs at 3.58 Å, none at 5.71 Å, none at 5.78 Å and none at 6.12 Å)", "energy_meV_per_magnetic_atom": -3.4}, {"order": "parallel spins", "energy_meV_per_magnetic_atom": 0}, {"order": "spins opposed in none of the Ir–Ir pairs at 3.58 Å, none at 5.71 Å, none at 5.78 Å and all at 6.12 Å", "energy_meV_per_magnetic_atom": 4.4}, {"order": "spins opposed in none of the Ir–Ir pairs at 3.58 Å, all at 5.71 Å, none at 5.78 Å and none at 6.12 Å", "energy_meV_per_magnetic_atom": 5.0}, {"order": "spins opposed in all of the Ir–Ir pairs at 3.58 Å, all at 5.71 Å, all at 5.78 Å and none at 6.12 Å", "energy_meV_per_magnetic_atom": 8.8}]}, "structure": {"cell": {"a": 5.762, "b": 3.557, "c": 11.917, "beta": 92.77}, "sites": [["Ir", "2m", 0.0186, 0, 0.2577], ["Br", "2m", 0.2612, 0, 0.9015], ["Br", "2n", 0.1959, 0.5, 0.6498], ["Cl", "2m", 0.2944, 0, 0.403], ["Cl", "2n", 0.2222, 0.5, 0.173]], "relaxed_in": "r²SCAN+rVV10", "starting_structure": "a calculated one from the Alexandria database"}, "ground_state": {"method": "r²SCAN+rVV10", "program": "The DFT code, and the DFT code for spin–orbit coupling, in r²SCAN's locally collinear form", "energy_above_hull_meV_per_atom": 55}, "notes_on_the_results": {"notes": ["By their coarse meshes of k-points, the list's energies can be several meV off.", "The crystal's relaxation moved far from the starting structure.", "The crystal's relaxation began in space group P-1 with 10 atoms in the primitive cell, and ended within 0.03 Å of the higher symmetry of space group P2/m.", "Spins are opposed in half of the Ir–Ir pairs at 3.56 Å. The spins form (010) layers 3.6 Å apart, two up and two down.", "This is the lowest state found from 23 collinear starts. The list's distances and energies, per Ir, are from rougher runs with fewer k-points, on the structure relaxed from parallel spins. With the two compared states relaxed and with the full k-points, this state lies 8.9 meV per Ir below parallel spins. The list leaves out further states, from +5.8 up.", "In its magnetic order, a distortion shifts atoms by up to 0.02 Å, which is averaged out in the structure that is given.", "Spin–orbit coupling takes the ground state's density of states at the Fermi level from 0.57 to 0.41 per eV per atom. So large a change may come from a sharp peak, and is then unreliable.", "With the coupling, single spins ended up to 58° from their starting order and axis, so its changes include that.", "With spin–orbit coupling, Ir's spin density can point many ways within each atom, and r²SCAN has no unique form for that. The run with it takes the locally collinear form, which follows the spin's direction at each point. The gap and Ir's spin can depend strongly on that choice, and on the code. The projected form, which is the DFT code's default and takes only the spin along one axis, tends to give narrower gaps, and the multicollinear form wider ones. None is known to be the most accurate.", "The integral of the spin density's size, whatever its direction, is 0.75 μB per formula unit with the coupling and 0.79 without it."]}}